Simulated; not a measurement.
{"formula": "SrSnO3", "space_group": "Pm-3m", "property": "infrared spectrum", "method": {"name": "r²SCAN, from the harmonic vibrations at Γ and the Born charges", "program": "dft", "known_error": "In our tests of r²SCAN on 200 measured infrared and Raman lines of 41 crystals, half of the frequencies were within 1.6% and nine in ten within 7%, soft ones worst, but no intensity was compared with a measurement."}, "notes": ["By symmetry, the optical modes are 3T1u, seen in infrared spectra alone; and T2u, seen in neither.", "The lines are at their harmonic, transverse frequencies. Stability away from Γ wasn't calculated. Intensities are areas, averaged over directions and for a mole of the formula as it's written. A relative one has the largest as 100, and is null where symmetry forbids the line. Only the main shares of the kinetic energy are given. A line with no motion named may still stretch bonds.", "The values leave out spin–orbit coupling.", "The remaining notes are on the crystal's structure and ground state.", "The gap of an oxide of Zn, Cd, In or tetravalent Sn in r²SCAN is often half the real one."], "structure": {"cell": {"a": 4.06}, "sites": [["Sr", "1a", 0, 0, 0], ["Sn", "1b", 0.5, 0.5, 0.5], ["O", "3c", 0, 0.5, 0.5]], "relaxed_in": "r²SCAN", "starting_structure": "a calculated one from the Materials Project"}, "values": {"infrared_active_lines": 3, "strongest_line_cm-1": 703, "its_intensity_km_per_mol": 1666, "total_intensity_km_per_mol": 3749, "highest_polar_longitudinal_frequency_cm-1": 796, "lines": [{"frequency_cm-1": 84, "symmetry": "T1u", "relative_intensity": 50, "raman_active": false, "kinetic_energy": "Sr 60%, O 28%"}, {"frequency_cm-1": 181, "symmetry": "T2u", "relative_intensity": null, "raman_active": false, "kinetic_energy": "O 100%"}, {"frequency_cm-1": 241, "symmetry": "T1u", "relative_intensity": 75, "raman_active": false, "kinetic_energy": "O 59%, Sn 35%"}, {"frequency_cm-1": 703, "symmetry": "T1u", "relative_intensity": 100, "raman_active": false, "kinetic_energy": "O 94%", "motion": "stretches Sn–O"}]}, "ground_state": {"method": "r²SCAN", "program": "dft", "energy_above_hull_meV_per_atom": 35, "magnetic_order": "none"}, "notes_on_the_results": {"notes": ["The Born charges, as means over directions and each element's atoms, are 2.55 for Sr, 4.26 for Sn and −2.27 for O. A flat surface's strongest phonon polariton, at which the permittivity is −1, lies at 775 cm⁻¹.", "The remaining notes are on the crystal's structure and ground state.", "The crystal lies 35 meV per atom above another structure of this formula, a measured one (COD 9014162) in space group Pnma."]}, "run_times": {"this_property": ["r²SCAN DFPT Γ-point phonons, permittivity and Born charges with their ground state (5 atoms, 128 k-points, 128-point k-mesh for the field's response in a reduced basis): 40 s on 4 vCPUs (AMD EPYC)."]}}